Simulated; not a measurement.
{"formula": "CrH", "space_group": "P6_3/mmc", "property": "relaxed structure and ground state", "method": {"name": "r²SCAN+D3", "program": "dft", "in_general": "The crystal is relaxed with density functional theory in a plane-wave PAW code, using r²SCAN+D3, with spin. That is r²SCAN, a meta-GGA functional, with the D3(BJ) correction for dispersion forces. DFT starts from a learned potential's guess (PET-MAD or PET-OMat) where that lies near the starting structure, and from the starting structure too where the guess goes far. A few collinear magnetic orders are tried wherever a moment survives, and the relaxation keeps the starting symmetry unless such an order lowers it. All this is at 0 K, for perfectly ordered crystals, without zero-point energy, spin–orbit coupling or a Hubbard U. D3 adds an attraction between pairs of atoms, whose strength goes by their elements and their numbers of neighbours. It is used with Becke–Johnson damping and without its three-body term. D4 has one, but its pair terms differ too, since they depend on charges and have other fitted numbers. In the binding between layers, chains or molecules, that difference outweighed the triples in about half of 38 crystals that we compared. For some elements the pairs' strength can change abruptly with the number of neighbours, which put steps of up to 75 meV per atom in the energies of their measured crystals as we scaled the cells. Such steps turned up with Cr, Mn, Fe, Co, Ni, Ge, Mo, Tc, Ru, Pd, In, Sn, W, Re, Tl and Pb, though seldom with some of them.", "caveats": ["In our tests, without D3, r²SCAN made most magnetic metals' net moments too large, a few by over half. A weak moment can be several times too large, and even a large one may not be real."]}, "notes": ["In our tests, without D3, r²SCAN made most magnetic metals' net moments too large, a few by over half. A weak moment can be several times too large, and even a large one may not be real.", "The dispersion term of r²SCAN+D3 can change abruptly with an atom's number of neighbours. As we scaled measured crystals' cells, this put steps of up to 53 meV per atom in the energies of some with Cr. We didn't check this crystal or its elements' references for such a step. One could make its cell and energy wrong."], "structure": {"cell": {"a": 2.788, "c": 4.494}, "sites": [["Cr", "2c", "1/3", "2/3", 0.25], ["H", "2a", 0, 0, 0]], "relaxed_in": "r²SCAN+D3", "starting_structure": "a calculated one from the Alexandria database", "before_relaxation": {"space_group": "P6_3/mmc", "cell": {"a": 2.67, "c": 4.35}, "sites": [["Cr", "2c", "1/3", "2/3", 0.25], ["H", "2a", 0, 0, 0]]}}, "values": {"volume_Å3_per_atom": 7.57, "density_g_per_cm3": 5.82, "formation_energy_eV_per_atom": 0.019, "band_gap_eV": 0.0, "magnetic_order": "antiferromagnetic", "net_spin_moment_μB_per_formula_unit": 0.0, "largest_atomic_spin_moment_μB": 2.23}, "notes_on_the_results": {"notes": ["Relaxed CrH: space group P6_3/mmc, 4 atoms in the primitive cell, 7.57 Å³ per atom, 5.82 g/cm³", "Neighbours: Cr has 6 H at 1.96 Å and 12 Cr (6 at 2.76 and 6 at 2.79 Å) [distorted CrH₆ trigonal prism]. H has 6 Cr at 1.96 Å.", "Formation energy: 0.019 eV per atom, from antiferromagnetic bcc Cr (space group Im-3m) and H₂ molecules.", "Magnetism: antiferromagnetic, with no net moment. Spins are opposed in 2/3 of the Cr–Cr pairs at 2.76 Å and in 2/3 at 2.79 Å. The spins form alternating (110) layers, 1.4 Å apart. The moments within atomic spheres, whose radii are about 0.4 of each atom's shortest bond and so grow with it, are Cr ±2.23 μB.", "This is the lowest state found from 22 collinear starts. On one structure from earlier in the search, far from the final one, rougher runs with fewer k-points give the states these energies in meV per Cr, by the share of Cr–Cr pairs that are opposed: this order (2/3 at 2.70 Å and 2/3 at 4.67 Å), −134; 7/12 at 2.70 Å and 5/9 at 4.67 Å (1.5 μB on Cr), −99; half at 2.70 Å and 2/3 at 4.67 Å (0.8 μB on Cr), −18.9; half at 2.70 Å and 4/9 at 4.67 Å (1.1 μB on Cr), −16.8; no moments, 0. With each relaxed and with the full k-points, this state lies 141 meV per Cr below the state without moments. The list leaves out further states, from −10.7 up.", "This order strains the crystal by up to 0.4% and shifts atoms by up to 0.07 Å, which is averaged out in the structure above. Before that averaging, Cr has 6 H (2 at 1.91 and 4 at 1.99 Å).", "Band gap (r²SCAN+D3): none, so it is a metal. The density of states at the Fermi level, averaged over about 0.1 eV, is 0.35 per eV per atom."]}, "run_times": {"this_calculation": ["r²SCAN+D3 single point, 23 runs: from 3 s (4 atoms, 486 k-points, spin-polarised) to 6 s (8 atoms, 784 k-points, spin-polarised, light settings) on 4 vCPUs (AMD EPYC), summing to 92 s.", "r²SCAN+D3 single point, 6 runs (spin-polarised): from 4 s (8 atoms, 1,456 k-points) to 11 s (16 atoms, 384 k-points, light settings) on 16 vCPUs (AMD EPYC), summing to 45 s.", "r²SCAN+D3 relaxation, 3 runs (4 atoms): from 4 s (1,764 k-points, 8 steps) to 7 s (1,521 k-points, spin-polarised, 9 steps) on 4 vCPUs (AMD EPYC), summing to 17 s.", "r²SCAN+D3 relaxation, 9 runs: from 3 s (8 atoms, 960 k-points, 4 steps) to 33 s (8 atoms, 980 k-points, spin-polarised, 17 steps) on 16 vCPUs (AMD EPYC), summing to 1.9 min.", "r²SCAN+D3 single point (16 atoms, 384 k-points, spin-polarised, light settings): 54 s on 16 vCPUs (AMD EPYC).", "r²SCAN+D3 single point with band energies (8 atoms, 1,456 k-points, bands at 570 k-points, spin-polarised): 7 s on 16 vCPUs (AMD EPYC).", "s-dftd3, D3 dispersion energies at several volumes (4 atoms): 1 s on 4 vCPUs (Intel Xeon).", "Together these used 66 vCPU-minutes."]}}